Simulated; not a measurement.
{"formula": "Ta2O5", "space_group": "C2/c", "property": "point defect", "of": {"defect": "Nb on Ta's site"}, "method": {"name": "r²SCAN supercell at one k-point, searched from several starting structures in PBEsol, relaxed in VASP, given its energies by single points in our DFT code, corrected for its size, and set against HSE06's band edges, with VASP's changes of energy in a larger supercell of 168 atoms", "program": "VASP 6.6.1 for the supercells' structures, with our DFT code for their energies, our DFT code for the band edges and the permittivity, and pydefect 0.10.1 for the correction", "known_error": "This sort of defect wasn't checked systematically, but donors' levels deeper than 0.1 eV were 0.4 eV from measured ones on average, and anion vacancies' 0.6 eV; formation energies were 0.5 eV off for Schottky and Frenkel pairs, nearly all in halides, and a like calculation of neutral oxygen vacancies was 0.8 eV off; those tests had no larger supercell. All those tests but the oxygen vacancies' had VASP's energies for the supercells, and not our DFT code's. The cells weren't relaxed again in our DFT code, which would usually change the energies only slightly."}, "notes": ["Charges from +2 to −2 were calculated, in a supercell of 70 atoms whose images lie 9.7 Å apart. There, at one mean-value k-point, away from Γ, VASP relaxed 44 defect structures with PBEsol, and then, with r²SCAN, the best at each charge that the defect held. A relaxation stops, often at its first step in the second functional, once it is predicted to gain under 4 meV more in the first or 8 meV in the second, and that gain is counted. One that runs out of steps may have up to 50 meV left. The size correction (after Kumagai and Oba) uses a static permittivity of 20 to 47 by axis.", "Where Nb has a partly filled d or f shell, its levels are less sure, since r²SCAN misplaces such a shell.", "The remaining notes are on the crystal's structure and ground state.", "In a wide-gap oxide of Ti, V, Nb, Ta, Mo or W, the gap in r²SCAN is typically 0 to 15% below the measured edge of absorption, by our tests."], "caution": "Some of these results are doubtful; see the notes after them.", "values": {"host_band_gap_eV": 4.69, "stable_charges": [0, -1], "further_charges_may_be_stable": true, "transition_levels": [{"charges": "0/-1", "above_valence_band_eV": 4.31, "below_conduction_band_eV": 0.39}], "formation_energy_with_fermi_level_at_valence_band_top_eV": {"0": 0.11, "-1": 4.41, "-2": 9.24}, "formation_energy_with_fermi_level_in_mid_gap_eV": 0.11, "growth_for_these_energies": {"favours_the_defect": "most", "chemical_potentials_from_elements_at_0_K_eV": {"Nb": -7.44, "Ta": -8.07}, "in_equilibrium_with": ["solid Ta₉NbO₂₅ (structure by analogy)"]}, "unpaired_electrons": {"0": 0, "-1": 1}}, "structure": {"cell": {"a": 12.82, "b": 4.867, "c": 5.534, "beta": 103.83}, "sites": [["Ta", "8f", 0.1403, 0.2463, 0.2653], ["O", "4e", 0, 0.1032, 0.25], ["O", "8f", 0.1103, 0.4452, 0.975], ["O", "8f", 0.2049, 0.0707, 0.6276]], "relaxed_in": "r²SCAN", "starting_structure": "a calculated one from the Open Quantum Materials Database"}, "ground_state": {"method": "r²SCAN", "program": "our DFT code", "energy_above_hull_meV_per_atom": 0, "magnetic_order": "none"}, "notes_on_the_results": {"notes": ["Aligned by the mean electrostatic potential, HSE06's valence-band top lies 0.72 eV below r²SCAN's, and its conduction-band bottom 0.33 eV above r²SCAN's, whose gap is 3.64 eV with the supercell's settings. These values leave out spin–orbit coupling, which narrows the ground state's gap by 0.04 eV. Unless it is said below, a deep level stays put while those edges move, so its depth changes by that edge's shift.", "The formation energies and levels are from single points in our DFT code with r²SCAN, at the same k-point, on the structures that VASP relaxed: the perfect cell's and the defect's at charges of +2, 0, −1 and −2, and also as the trapped hole distorts it. The elements' energies are our DFT code's too, as the chemical potentials are. The structures, the spins, the orbitals that decide which states count, the changes in the larger supercell and the relaxation that follows a capture are VASP's. So are r²SCAN's own gap and band edges above.", "With r²SCAN, VASP also relaxed the states that are stable or nearly so in a larger supercell, of 168 atoms whose images lie 12.8 Å apart, and corrected them likewise. That changed their energies by +0.17 eV at +2, +0.01 eV at +1 with the hole trapped, 0.00 eV at 0, +0.05 eV at −1 and +0.10 eV at −2. The results include those changes, while the structures, the relaxation that follows a capture and any other state's energy are the first cell's. Counting from the valence-band top, the first cell alone gave (+2/0) at 0.78 eV; (0/−1) at 4.26 eV. Not all of that is settled.", "At a charge of 0, it has 6 O at 1.83 to 2.20 Å, where Ta had 6 O at 1.84 to 2.15 Å. At a charge of −1, with one unpaired electron and 57% of the atoms' spin on one Nb, it has 6 O at 1.85 to 2.21 Å, where Ta had 6 O at 1.84 to 2.15 Å. At a charge of +2, it has 6 O at 1.84 to 2.23 Å, where Ta had 6 O at 1.84 to 2.15 Å, and one O atom has moved 0.7 Å off its site.", "The following capture's numbers are only for information, and aren't settled, since the energy of one of its two charges isn't. At a charge of +1 the defect can capture an electron from the conduction-band bottom, which frees 4.17 eV. The atoms then move, by 3.5 amu^½ Å in mass-weighted distance, and give 1.12 eV to phonons, so the emission peaks at 3.04 eV. Of that relaxation, 0.30 eV is the correction for the cell's size, mostly for the ions' polarisation beyond it. The motion and its forces are only those within the cell. By the forces that set off that motion, the phonons' mean energy is 53 meV, and so the Huang–Rhys factor is 21. That makes the band 0.57 eV wide at half its height in the cold, and 0.65 eV at 300 K. The two states' parabolas cross 2.1 eV up, which is the classical barrier to capture without light. Any error in HSE06's gap passes into these energies. This capture is at the level (+1/0), 0.53 eV above the valence-band top and 4.17 eV below the conduction-band bottom. That isn't among the levels above, since the state at a charge of +1 misses being stable by 0.17 eV where it comes nearest. In that state the hole traps itself. 65% of its orbital is on one O, with 11% on another O nearby. The first O's 2 bonds to Ta, of 1.97 to 2.14 Å, lengthen by between 0.10 and 0.18 Å, and its bond to Nb, of 2.17 Å, lengthens by 0.06 Å.", "At a charge of +2, but for the move of the valence-band top to HSE06's, holes are bound hardly more deeply than in the perfect crystal, if at all, and may lie on the host. So that charge isn't counted. The charge +1 misses being stable by 0.17 eV. But its hole is taken to move with the valence-band top from r²SCAN to HSE06, which adds 0.72 eV, while those at +2 aren't, in much the same structure. So it may be stable, and its energy and levels aren't settled. Whether a charge more positive than 0 is stable isn't known, since that turns on an energy that this method can't give.", "These numbers aren't settled, and are only for information. With the Fermi level at the valence-band top, the formation energy came out at −1.28 eV at a charge of +2 and −0.42 eV at +1. A localised carrier's energy is from an orbital of the distorted cell without it, and moves with its band edge from r²SCAN to HSE06. Counted from the valence-band top, the runs put the level (+2/0) at 0.70 eV.", "O₂ is taken as no richer than at 1000 K and 1 bar, and all else is at 0 K. With the Fermi level less than 0.28 eV below the conduction-band bottom its energy is below zero, so it would form until it had pushed the Fermi level back.", "At a charge of −2, where it isn't stable, the last carriers may be the band's own, which only so small a cell holds near the defect. An electron that might trap itself beside it wasn't sought. This Nb has no valence electron left to give once the defect's charge is 0, so at +2 the further holes are on the host's atoms, some of which may have formed a new bond. Only the nearest neighbours are listed, so longer bonds may be left out. In such a compound of Ta, HSE06's gap may be too wide as well as too narrow, and the levels' depths err with it. The edges' error also passes into the formation energies of charged states, and of those with a shallow or localised carrier."]}, "run_times": {"this_property": ["Our DFT code, r²SCAN single point, 7 runs: from 4 s (14 atoms, 60 k-points) to 80 s (70 atoms, 1 k-point, spin-polarised, charged cell) on 4 vCPUs, summing to 4.6 min.", "Our DFT code, HSE06 single point with band energies (14 atoms, 36 k-points, bands at 7 k-points): 61 s on 16 vCPUs (AMD EPYC).", "Our DFT code, r²SCAN single point with band energies, 2 runs (14 atoms, 120 k-points): 8 s (bands at 4 k-points) and 30 s (bands at 15 k-points) on 4 vCPUs.", "Our DFT code, r²SCAN DFPT Γ-point phonons, permittivity and Born charges with their ground state (14 atoms, 60 k-points, 60-point k-mesh for the density and further k-points of its own for the field's response): 23 s on 16 vCPUs (AMD EPYC).", "pydefect, finite-size charge corrections, 58 runs: 1 to 4 s each on 4 vCPUs, summing to 2.3 min.", "Its runs, timed or not, include those on the perfect crystal, and any on an element, but not those behind its hull of competing phases."]}}